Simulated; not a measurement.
{"formula": "MgIrPt2", "space_group": "Cmmm", "property": "relaxed structure and formation energy", "method": {"name": "r²SCAN", "program": "our DFT code", "known_error": "On alloys and other crystals with few anions or none in our tests, it missed measured formation enthalpies by 0.05 eV per atom and volumes by 1.5% on average. Its competing phases and elements may have used any of our builds. Put on one zero, their energies agreed within 0.13 meV per atom in nine of ten, but about one magnetic run in fifty ended in another state."}, "notes": ["A learned potential took the relaxation's first steps, and DFT finished it. No distortion of lower symmetry was looked for, except any that an order of spins or orbitals brings, so the crystal may be unstable against one.", "The values with spin–orbit coupling rest on a further run, with no atom moved. All the others leave it out. In our tests on six compounds, our DFT code and VASP differed by 0.01 eV per atom on average in the coupling's effect on the formation energy.", "The hull is built from a list of measured and predicted phases of these elements, in the same method. Most of those were relaxed by a learned potential and then loosely by DFT, which in a few left the potential's cell as it was.", "In our tests the cohesive energies of 22 transition metals missed by 0.4 eV per atom on average, and a compound carries its elements' errors in proportion.", "The states at the Fermi level are averaged over about 0.1 eV.", "The formation energy is relative to hcp Mg, fcc Ir and fcc Pt.", "Our list of phases has no other structure of this formula, so none was compared."], "structure": {"cell": {"a": 5.588, "b": 7.676, "c": 2.779}, "sites": [["Mg", "2a", 0, 0, 0], ["Ir", "2b", 0.5, 0, 0], ["Pt", "4f", 0.25, 0.25, 0.5]], "relaxed_in": "r²SCAN", "before_relaxation": {"source": "a calculated one from the Alexandria database", "space_group": "Cmmm", "cell": {"a": 5.616, "b": 7.745, "c": 2.808}, "sites": [["Mg", "2a", 0, 0, 0], ["Ir", "2b", 0.5, 0, 0], ["Pt", "4f", 0.25, 0.25, 0.5]]}}, "values": {"formation_energy_eV_per_atom": -0.47, "energy_above_hull_meV_per_atom": 71, "cohesive_energy_eV_per_atom": 5.52, "band_gap_eV": 0.0, "states_at_fermi_level_per_eV_per_atom": 0.67, "unenhanced_sommerfeld_coefficient_mJ_per_K2_per_mol_of_atoms": 1.57, "density_g_per_cm3": 16.9, "volume_Å3_per_atom": 14.9, "magnetic_order": "none", "formation_energy_with_spin_orbit_eV_per_atom": -0.457, "band_gap_with_spin_orbit_eV": 0.0, "states_at_fermi_level_with_spin_orbit_per_eV_per_atom": 0.67, "dimensions_of_bonding": 3, "is_polar": false, "nearest_neighbours_Å": {"Ir–Pt": 2.75, "Mg–Pt": 2.75}, "neighbours": {"Mg": "8 Pt at 2.75 Å, 2 Mg at 2.78 Å and 2 Ir at 2.79 Å [cuboctahedron]", "Ir": "8 Pt at 2.75 Å, 2 Ir at 2.78 Å and 2 Mg at 2.79 Å [cuboctahedron]", "Pt": "4 Mg at 2.75 Å, 4 Ir at 2.75 Å and 4 Pt (2 at 2.78 and 2 at 2.79 Å) [cuboctahedron]"}, "lowest_mixture_of_other_formulas": [{"formula": "MgPt3", "space_group": "Pm-3m", "share_of_atoms": 0.5, "formation_energy_eV_per_atom": -0.625, "structure_is_from": "the Materials Project"}, {"formula": "MgPt", "space_group": "P4/mmm", "share_of_atoms": 0.25, "formation_energy_eV_per_atom": -0.912, "structure_is_by_analogy": true}, {"formula": "Ir", "share_of_atoms": 0.25}], "energy_above_that_mixture_meV_per_atom": 71}, "notes_on_the_results": {"notes": ["No lower state came from starting with parallel or opposed spins."]}, "run_times": {"relaxation_and_ground_state": ["The learned potential PET-MAD, first guess at the structure, which DFT may not use (4 atoms): 19 s on 4 vCPUs (AMD EPYC).", "Our DFT code, r²SCAN single point, 10 runs: from 6 s (4 atoms, 144 k-points, spin-polarised) to 13 s (8 atoms, 300 k-points, spin-polarised, light settings) on 4 vCPUs (AMD EPYC), summing to 78 s.", "Our DFT code, r²SCAN single point, 2 runs (8 atoms, spin-polarised, light settings): 8 s (330 k-points) and 9 s (320 k-points) on 16 vCPUs (AMD EPYC).", "Our DFT code, r²SCAN relaxation (4 atoms, 600 k-points, 5 steps): 11 s on 4 vCPUs (AMD EPYC).", "Our DFT code, r²SCAN relaxation (4 atoms, 3,456 k-points, 6 steps): 23 s on 16 vCPUs (AMD EPYC).", "Our DFT code, r²SCAN single point with band energies (4 atoms, 686 k-points, bands at 520 k-points): 9 s on 4 vCPUs (AMD EPYC).", "Our DFT code, r²SCAN single point with density of states (4 atoms, 2,662 k-points): 23 s on 4 vCPUs (AMD EPYC).", "Our DFT code, r²SCAN+SOC single point with density of states (4 atoms, 2,662 k-points): 80 s on 16 vCPUs (Intel Xeon).", "Together these used 41 vCPU-minutes."]}}